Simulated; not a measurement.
{"formula": "C22H46N6S2", "space_group": "P-1", "property": "spin–orbit splittings at the band edges", "method": {"name": "r²SCAN with spin–orbit coupling", "program": "dft", "known_error": "In our tests on 11 semiconductors with no atom heavier than tellurium, r²SCAN's split-off energies were typically 5% under the measured ones (in Carrier and Wei, arXiv:cond-mat/0403409), while its gaps are usually too narrow, and its spin splittings have had only one test against measurement (Sakano et al., arXiv:1205.3005)."}, "notes": ["The bands, and so the gap, were made self-consistent with spin–orbit coupling, with no atom moved.", "The crystal has an inversion, which with time reversal keeps every level twofold, so no band's spins are split.", "Coordinates of k are in the reciprocal axes of the conventional cell.", "The remaining notes are on the crystal's structure and ground state.", "In a crystal of molecules, the gap in r²SCAN+rVV10 was typically 35 to 45% narrower than by G₀W₀ in our tests."], "structure": {"cell": {"a": 7.346, "b": 9.462, "c": 9.157, "alpha": 84.48, "beta": 76.93, "gamma": 80.67}, "sites": [["C", "2i", 0.0054, 0.2966, 0.1208], ["C", "2i", 0.1185, 0.8022, 0.9177], ["C", "2i", 0.1731, 0.3633, 0.576], ["C", "2i", 0.1876, 0.3023, 0.0036], ["C", "2i", 0.1773, 0.2047, 0.6277], ["C", "2i", 0.2002, 0.1098, 0.4982], ["C", "2i", 0.3034, 0.7998, 0.8032], ["C", "2i", 0.3127, 0.398, 0.045], ["C", "2i", 0.3432, 0.5465, 0.4343], ["C", "2i", 0.4257, 0.0656, 0.2575], ["C", "2i", 0.4651, 0.4081, 0.6307], ["H", "2i", 0.0401, 0.2591, 0.2299], ["H", "2i", 0.073, 0.5947, 0.8659], ["H", "2i", 0.0425, 0.9117, 0.9216], ["H", "2i", 0.0439, 0.1896, 0.7049], ["H", "2i", 0.0765, 0.1347, 0.4468], ["H", "2i", 0.0917, 0.387, 0.4878], ["H", "2i", 0.0988, 0.4316, 0.6689], ["H", "2i", 0.1532, 0.3405, 0.8949], ["H", "2i", 0.1474, 0.7707, 0.0296], ["H", "2i", 0.2076, -0.0034, 0.5373], ["H", "2i", 0.2467, 0.5105, 0.046], ["H", "2i", 0.2645, 0.1934, -0.0103], ["H", "2i", 0.2577, 0.6274, 0.5113], ["H", "2i", 0.2696, 0.5438, 0.3434], ["H", "2i", 0.2743, 0.8276, 0.6907], ["H", "2i", 0.2887, 0.1692, 0.6902], ["H", "2i", 0.3383, 0.3659, 0.1574], ["H", "2i", 0.3818, 0.6905, 0.8007], ["H", "2i", 0.3874, 0.934, 0.9422], ["H", "2i", 0.3839, 0.484, 0.7145], ["H", "2i", 0.4273, 0.2198, 0.4006], ["H", "2i", 0.4497, 0.3918, 0.9668], ["H", "2i", 0.4853, 0.3021, 0.6883], ["N", "2i", 0.3608, 0.4044, 0.5128], ["N", "2i", 0.3701, 0.1316, 0.3868], ["N", "2i", 0.4155, 0.9009, 0.8355], ["S", "2i", 0.3043, 0.943, 0.2133]], "relaxed_in": "r²SCAN+rVV10", "starting_structure": "a measured one from the Crystallography Open Database"}, "values": {"r²SCAN_gap_without_the_coupling_eV": 4.3, "r²SCAN_gap_with_the_coupling_eV": 4.3, "valence_top_at": "zone-boundary point k = (0, 0, 0.5)", "conduction_bottom_at": "zone-boundary point k = (0.5, 0.5, 0)", "valence_spin_splitting_meV": 0, "valence_spin_splitting_coefficient_α_eV_Å": 0, "conduction_spin_splitting_meV": 0, "conduction_spin_splitting_coefficient_α_eV_Å": 0}, "ground_state": {"method": "r²SCAN+rVV10", "program": "dft", "energy_above_hull_meV_per_atom": 94, "magnetic_order": "none"}, "notes_on_the_results": {"notes": ["Without the coupling, neither edge is a threefold level that lies clear of the other bands, so no split-off energy is given.", "The remaining notes are on the crystal's structure and ground state.", "Its volume ends 6% smaller than in the measured structure from which it began. The calculation leaves out thermal and zero-point expansion."]}, "run_times": {"this_property": ["r²SCAN single point, 2 runs (76 atoms): 8 s (3×3×3 k-mesh) and 18 s (72 k-points) on 16 vCPUs (AMD EPYC).", "r²SCAN single point with band energies, 3 runs (76 atoms, 3×3×3 k-mesh): from 27 s (bands at 46 k-points) to 34 s (bands at 30 k-points) on 16 vCPUs, summing to 90 s.", "r²SCAN+SOC single point with band energies (76 atoms, 3×3×3 k-mesh, with a search for the band edges over many further k-points): 55 s on 16 vCPUs (Intel Xeon).", "Together these used 46 vCPU-minutes."]}}